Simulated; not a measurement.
{"material": "amorphous Al₆₈Si₃₂ oxynitride with 31% N", "nominal_atomic_percent": {"Al": 27.9, "N": 18.28, "O": 40.69, "Si": 13.13}, "how_its_cells_were_made": "The learned potential PET-MAD-S 1.6 cooled 6 melts of about 100 atoms (starting temperature 3300 to 4100 K) at 73 to 91 K/ps, with its pressure corrected to DFT's, to 45% of their starting temperature, and then to 300 K in a few ps. VASP, in r²SCAN+rVV10 without spin, then relaxed each glass's atoms and volume at 0 K. Springs kept the hot anions from pairing. So fast a quench leaves more disorder than a real glass has, and the composition may really crystallise or unmix.", "cell": "Number 2 of 6. One cell's values scatter about the glass's.", "atoms_in_the_cell": {"Al": 28, "N": 18, "O": 41, "Si": 13}, "structure": {"method": "A learned potential's quench, last relaxed in r²SCAN+rVV10 by our DFT code.", "cubic_cell_side_angstrom": 10.289, "positions_angstrom": {"Al": [[2.62, 8.39, 9.97], [4.98, 1.43, 9.64], [6.78, 4.49, 3.27], [1.95, 7.55, 6.88], [7.1, 0.12, 7.91], [3.91, 4.36, 0.01], [7.96, 5.8, 5.63], [5.63, 3.91, 5.82], [6.99, 7.53, 3.47], [3.8, 1.73, 6.56], [6.73, 0.64, 1.99], [2.22, 9.01, 2.49], [2.37, 9.85, 5.31], [5.66, 9.93, 5.05], [3.24, 5.14, 7.19], [10.12, 6.99, 9.13], [2.09, 0.4, 8.25], [6.75, 3.24, 0.86], [4.33, 9.45, 7.72], [9.22, 1.77, 2.3], [8.84, 8.72, 1.47], [5.74, 9.09, 0.28], [9.99, 8.15, 4.33], [1.0, 3.68, 0.91], [5.21, 7.09, 6.0], [7.78, 5.68, 0.15], [5.15, 6.83, 9.01], [2.7, 6.82, 4.36]], "N": [[9.47, 4.76, 5.73], [2.12, 9.72, 0.84], [4.33, 7.8, 0.17], [3.83, 1.06, 8.31], [0.87, 1.96, 1.89], [3.47, 6.6, 6.03], [1.45, 8.15, 5.09], [1.77, 0.89, 6.46], [0.75, 3.22, 7.42], [3.41, 7.74, 2.92], [7.06, 0.29, 6.04], [3.48, 2.68, 2.95], [9.41, 1.95, 5.51], [2.6, 8.82, 8.18], [4.1, 10.02, 5.92], [0.76, 1.04, 9.35], [9.2, 7.04, 0.53], [4.12, 5.29, 1.6]], "O": [[5.03, 2.19, 5.15], [6.27, 5.7, 6.2], [5.79, 9.65, 8.87], [5.09, 4.64, 4.03], [9.13, 3.32, 3.19], [8.77, 7.42, 5.82], [7.83, 1.84, 1.17], [3.89, 3.63, 6.63], [5.97, 7.32, 2.11], [8.39, 9.24, 8.05], [10.01, 3.43, 10.08], [2.48, 5.16, 3.83], [6.01, 8.17, 4.79], [1.34, 7.08, 10.21], [5.14, 3.08, 0.06], [6.57, 3.42, 7.21], [7.28, 3.67, 4.82], [1.4, 2.65, 4.58], [0.67, 5.19, 1.74], [5.49, 0.44, 3.4], [9.77, 10.23, 1.35], [8.58, 8.31, 3.22], [7.49, 4.01, 9.63], [0.63, 7.85, 2.51], [5.27, 0.48, 0.84], [9.55, 9.64, 5.52], [7.2, 4.79, 1.59], [6.65, 1.56, 8.91], [0.19, 7.99, 7.68], [8.81, 2.18, 8.18], [6.73, 6.72, 9.61], [1.5, 5.74, 7.28], [5.19, 7.82, 7.56], [2.4, 3.62, 10.25], [9.51, 5.55, 8.34], [7.25, 9.38, 1.19], [8.21, 0.71, 3.49], [2.14, 0.25, 3.6], [6.11, 2.75, 2.64], [4.07, 5.42, 8.8], [7.58, 5.97, 3.91]], "Si": [[8.43, 0.62, 5.15], [9.21, 8.62, 6.85], [1.96, 1.92, 3.24], [0.89, 0.56, 0.68], [7.4, 2.94, 8.42], [10.29, 2.47, 8.83], [0.11, 4.81, 7.16], [4.41, 7.0, 1.75], [3.71, 4.48, 3.07], [8.92, 3.43, 4.79], [4.95, 2.02, 3.53], [0.44, 6.69, 1.32], [0.75, 2.15, 6.03]]}}, "density": {"method": "The volume that VASP's r²SCAN+rVV10 gave after the learned potential's quench.", "known_error": "It was 4% from the measured density (root mean square) in 45 oxide glasses and dense films.", "g_per_cm3": 3.09}, "thermal_conductivity": {"method": "Calculated by the harmonic theory of Allen and Feldman, in r²SCAN+rVV10 without spin, by our plane-wave PAW DFT code. That relaxed the cell's atoms again at its volume, to 0.003 eV/Å, and found its force constants by perturbation theory, at 500 eV and Γ. They were interpolated to 4×4×4 wavevectors, with the long-ranged forces of the Born charges. A mode's diffusivity sums its couplings to the others by the heat flux, and we gave that sum's delta function a Gaussian's standard deviation of 1.6 meV, which is four spacings of the lower half of the modes. The modes have Bose–Einstein statistics, and the structure is frozen at every temperature. Anharmonicity, the long free paths of sound waves, any electrons' heat and a film's interfaces are left out.", "known_error": "It usually reads low, and it failed its check on films. For about 55 bulk oxide glasses at room temperature, it gave a median 0.8 of the measured value, and 0.65 to 1.1 for eight in ten. About a quarter of those were measured as diffusivities, which we multiplied by our own heat capacities. For 19 oxide and nitride films the median was 0.8 too, but that range was 0.5 to 1.6, and it predicted the changes between one laboratory's films no better than assuming none. In–Zn and In–Ga–Zn oxides read 0.45 to 0.75, and no oxide of Hf or Zr could be checked. Other temperatures are nearly unchecked, and the cold values can be much lower still, as Si₃N₄'s was at 100 K.", "cautions": ["Some of these results are doubtful; see the notes after them."], "at_300_k_w_per_m_k": 1.41, "along_x_y_and_z_at_300_k_w_per_m_k": [1.29, 1.46, 1.47], "by_temperature_w_per_m_k": {"100 K": 0.535, "150 K": 0.853, "200 K": 1.09, "250 K": 1.27, "300 K": 1.41, "400 K": 1.58, "500 K": 1.68, "600 K": 1.75}, "notes_on_the_results": {"cautions": ["In this cell, halving or doubling the Gaussian changes the value at 100 K by 11%."]}}, "dielectric_response": {"method": "Perturbation theory in r²SCAN+rVV10 by our DFT code, on a shifted 2×2×2 mesh, with the ions' part from the harmonic modes at Γ. One soft mode can dominate that part in a cell.", "known_error": "These weren't themselves checked against measurements. In 356 oxide cells both constants were a median 2% above those of a method in VASP, whose static constant erred by about 25% against measured oxides. That one was 1.6 to 1.8 times too high for five of nine films with much La or Zr, and only 0.4 to 0.6 of the four highest measured constants, those of Nb₂O₅, SrTa₂O₆, LaLuO₃ and a bismuth borate.", "electronic_dielectric_constant": 3.19, "static_dielectric_constant": 10.2, "mean_born_charges_e": {"Al": 2.77, "N": -2.24, "O": -1.91, "Si": 3.15}}, "run_times": ["r²SCAN+rVV10 relaxation, perturbation theory with a field and Allen–Feldman sums in our DFT code (100 atoms): 336 s on 16 vCPUs (AMD EPYC)."]}